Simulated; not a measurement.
{"material": "amorphous Hf₇₃Lu₂₇ oxide", "family": "amorphous high-κ oxides", "design": {"base": "Hf", "second": "Lu", "second_percent": 27, "third": null, "third_percent": 0, "fourth": null, "fourth_percent": 0, "nitrogen": 0}, "nominal_atomic_percent": {"Hf": 25.48, "Lu": 9.42, "O": 65.1}, "method": "One cell of this glass, which learned potentials quenched from the melt and DFT then relaxed. One cell's values scatter about the glass's. Springs kept the hot anions from pairing. So fast a quench leaves more disorder than a real glass has, and the composition may really crystallise or unmix. VASP then calculated the cells in r²SCAN+rVV10 at one k-point, without spin. A cell counts as relaxed if no force is over 0.15 eV/Å. A learned potential proposes how the ions follow a strain or a field, and directions in which it slides are pinned. That can leave one cell's modulus a fifth too high. The moduli are Voigt's averages, an upper bound. Neighbours are counted within 1.32 times the cation's usual distance to its three nearest anions, and their means are over the cations. The mean bond length averages each kind of bond's median. The formation energy is from the elements' crystals and molecules, whose runs had their own cutoff and k-meshes, with no correction. The electrons' responses are plain r²SCAN's. The spectrum is of independent electrons on a finer mesh, with the empty bands raised by HSE06's shift. Tauc's line is fitted where α is 30,000 to 200,000 per cm, and no gap is given where it ends well below the cells' lowest transitions. The index is at 633 nm, from ε∞ in a finite field, with that spectrum's dispersion.", "check_against_measurements": {"summary": "Against measurements on dense films and bulk glasses of oxides and oxynitrides, this method's mean error, and its root-mean-square error in a change, were: density 1% low and 5% (45 cases); Young's modulus 18% low and 21% (29 cases); index 1% high and 3% (34 cases); dielectric constant κ 3% low and 37% (76 cases); Tauc gap 13% low and 23% (31 cases, and 1 with no value). Over amorphous materials of all sorts, they were 1% high and 2% for 50 bond lengths, and 1% high and 13% for 53 coordination numbers. No formation energy or thermal conductivity was compared.", "properties": {"density": {"bar": "met", "least_change_taken_as_resolved": "12%"}, "Young's modulus": {"bar": "missed, with an error in a change of 21% (23% among films), against a bar of 11% and 64% for predicting no change", "least_change_taken_as_resolved": "26%"}, "refractive index": {"bar": "missed, with an error in a change of 4.1% among films, against a bar of 3.5% and 19% for predicting no change", "least_change_taken_as_resolved": "7%"}, "dielectric constant κ": {"bar": "missed, with an error in a change of 37% (45% among films), against a bar of 15% and 90% for predicting no change", "least_change_taken_as_resolved": "57%"}, "Tauc gap": {"bar": "missed, with an error in a change of 23%, against a bar of 9% and 39% for predicting no change", "least_change_taken_as_resolved": "26%"}, "mean bond length": {"bar": "missed, with an error in a change of 2.7% among films, against a bar of 2% and 22% for predicting no change", "least_change_taken_as_resolved": "4%"}, "mean coordination number": {"bar": "missed, with an error in a change of 13% (15% among films), against a bar of 10% and 69% for predicting no change", "least_change_taken_as_resolved": "17%"}}}, "atoms_in_the_cell": {"Hf": 26, "Lu": 10, "O": 67}, "density_g_per_cm3": 9.306, "youngs_modulus_gpa": 164.915, "mean_coordination": 6.361, "mean_bond_length_angstrom": 2.15, "formation_energy_ev_per_atom": -3.742, "static_dielectric_constant": 16.499, "refractive_index": 2.05, "tauc_gap_ev": 5.38, "bulk_modulus_gpa": 125.57, "shear_modulus_gpa": 64.364, "electronic_dielectric_constant": 4.085, "hse06_gap_between_levels_at_gamma_ev": 5.362, "failures": [], "structure_from_the_learned_potential": {"cubic_cell_side_angstrom": 11.077, "positions_angstrom": {"Hf": [[9.671, 8.339, 6.276], [3.72, 8.9, 3.798], [9.673, 10.825, 1.56], [9.603, 7.617, 0.982], [10.342, 1.702, 8.14], [4.34, 5.921, 3.768], [2.953, 1.644, 8.923], [6.762, 10.654, 3.722], [3.406, 7.889, 8.92], [3.966, 2.839, 1.919], [5.56, 7.921, 1.144], [7.569, 5.394, 1.449], [8.477, 9.808, 9.088], [2.695, 10.591, 1.019], [9.126, 3.979, 9.78], [10.141, 6.834, 9.177], [6.136, 8.966, 6.415], [0.434, 9.212, 3.719], [6.438, 3.389, 4.749], [1.898, 4.594, 10.437], [9.239, 5.055, 6.487], [0.656, 1.896, 1.681], [4.286, 1.147, 5.37], [5.786, 3.77, 10.226], [1.096, 2.982, 5.094], [1.973, 7.383, 0.966]], "Lu": [[0.098, 5.598, 3.118], [7.704, 7.59, 3.631], [1.449, 10.878, 6.478], [6.606, 6.862, 9.157], [0.7, 9.817, 9.723], [5.466, 0.292, 10.846], [6.696, 1.439, 7.86], [1.445, 6.324, 6.039], [4.054, 4.606, 7.175], [7.639, 2.198, 1.972]], "O": [[2.921, 6.429, 7.573], [5.224, 4.987, 5.282], [5.166, 7.962, 7.808], [0.104, 7.796, 10.688], [8.53, 5.686, 8.45], [1.413, 2.832, 0.161], [3.346, 0.772, 7.22], [5.121, 7.965, 4.97], [2.148, 9.21, 2.406], [4.7, 10.713, 4.025], [3.482, 4.516, 2.798], [2.674, 1.312, 2.043], [10.276, 8.977, 8.265], [2.419, 8.989, 10.775], [7.741, 9.366, 4.951], [10.645, 6.703, 7.202], [7.823, 8.615, 7.495], [7.261, 4.021, 2.971], [6.099, 6.306, 2.745], [4.633, 9.948, 1.142], [1.009, 0.681, 8.626], [10.025, 2.276, 10.014], [9.243, 5.734, 0.066], [8.48, 7.9, 9.96], [0.313, 7.59, 2.178], [4.768, 2.419, 3.788], [0.107, 5.122, 9.58], [2.36, 4.324, 5.798], [6.735, 10.768, 9.317], [2.654, 3.591, 8.682], [0.641, 3.31, 3.144], [7.943, 3.733, 5.924], [5.667, 2.049, 0.994], [9.187, 6.167, 2.602], [5.041, 1.991, 9.254], [0.164, 1.703, 6.296], [5.15, 8.124, 10.275], [2.738, 6.49, 10.314], [7.201, 1.51, 4.09], [6.14, 8.95, 2.828], [9.565, 10.073, 10.795], [3.94, 3.842, 0.094], [7.419, 3.079, 9.023], [9.443, 9.063, 2.594], [8.815, 0.465, 7.921], [2.709, 6.959, 4.369], [8.448, 6.762, 5.551], [9.91, 3.605, 7.79], [10.882, 4.766, 5.229], [7.638, 0.008, 1.897], [2.357, 1.408, 4.946], [3.824, 7.369, 2.073], [10.711, 9.886, 5.557], [7.68, 3.676, 0.331], [0.077, 0.021, 2.964], [2.105, 9.189, 8.114], [5.37, 2.547, 6.408], [5.456, 5.041, 8.715], [5.828, 10.919, 6.343], [7.603, 7.61, 1.275], [0.729, 0.028, 0.519], [10.996, 7.484, 4.754], [9.697, 1.781, 1.619], [3.382, 0.424, 10.43], [6.173, 5.777, 0.029], [2.218, 9.582, 4.909], [1.323, 5.475, 1.199]]}}, "structure_relaxed_by_dft": {"cubic_cell_side_angstrom": 11.002, "positions_angstrom": {"Hf": [[9.529, 8.305, 6.209], [4.05, 9.116, 3.431], [9.763, 10.777, 1.586], [9.472, 7.704, 0.944], [10.345, 1.746, 8.136], [4.172, 5.948, 3.739], [2.891, 1.724, 9.088], [7.087, 10.404, 3.372], [3.444, 7.841, 8.697], [3.907, 2.768, 1.964], [5.546, 7.446, 0.954], [7.632, 5.302, 1.489], [8.367, 9.718, 9.116], [2.234, 10.724, 1.344], [9.034, 4.049, 9.719], [10.093, 6.82, 9.096], [6.003, 9.023, 6.208], [0.797, 8.887, 3.912], [6.415, 3.263, 4.675], [2.055, 4.723, 10.162], [9.139, 4.953, 6.412], [0.44, 2.391, 1.056], [4.325, 1.027, 5.491], [5.727, 3.728, 10.2], [1.095, 2.857, 4.86], [1.91, 7.4, 0.962]], "Lu": [[0.17, 5.587, 3.102], [7.522, 7.374, 3.673], [1.521, 10.842, 6.457], [6.607, 6.819, 8.879], [0.681, 9.774, 9.668], [5.33, 0.204, 0.08], [6.633, 1.378, 7.995], [1.331, 6.081, 6.021], [4.124, 4.483, 7.011], [7.586, 2.151, 1.909]], "O": [[2.901, 6.346, 7.453], [5.222, 4.894, 5.102], [5.132, 7.844, 7.567], [0.151, 7.708, 10.583], [8.452, 5.651, 8.377], [1.618, 2.773, 10.509], [3.249, 0.932, 7.263], [5.079, 7.773, 4.692], [2.269, 8.975, 2.437], [5.262, 10.417, 4.48], [3.438, 4.404, 2.851], [2.213, 1.726, 1.912], [10.163, 8.892, 8.219], [2.25, 9.153, 10.956], [7.721, 9.197, 4.96], [10.502, 6.641, 7.118], [7.654, 8.652, 7.474], [7.346, 3.953, 3.015], [5.995, 6.074, 2.648], [4.182, 10.661, 1.984], [0.995, 0.677, 8.607], [10.109, 2.442, 10.166], [9.258, 5.712, 0.066], [8.376, 7.801, 9.905], [0.202, 7.668, 2.132], [4.782, 2.218, 3.783], [0.214, 5.164, 9.406], [2.341, 4.148, 5.684], [6.755, 10.756, 9.564], [2.839, 3.669, 8.531], [0.479, 3.388, 2.937], [7.895, 3.558, 5.909], [5.612, 2.151, 0.959], [9.117, 6.141, 2.642], [4.982, 1.945, 9.335], [0.175, 1.724, 6.261], [5.126, 8.225, 10.173], [2.84, 6.632, 10.233], [7.272, 1.315, 3.949], [5.972, 8.884, 2.483], [9.558, 9.752, 10.873], [3.91, 3.933, 0.172], [7.377, 3.105, 8.998], [8.916, 9.182, 2.636], [8.827, 0.487, 8.057], [2.196, 6.644, 4.104], [8.265, 6.637, 5.587], [9.852, 3.609, 7.806], [10.779, 4.619, 5.2], [7.51, 0.051, 1.489], [2.394, 1.295, 4.85], [3.829, 7.251, 1.994], [10.806, 9.741, 5.562], [7.678, 3.652, 0.335], [0.373, 10.541, 2.784], [2.121, 9.161, 8.087], [5.374, 2.499, 6.396], [5.421, 5.004, 8.633], [5.608, 10.82, 6.849], [7.535, 7.441, 1.292], [0.47, 0.383, 0.407], [10.743, 7.358, 4.733], [9.652, 1.742, 1.802], [3.243, 0.474, 10.638], [6.209, 5.74, 10.959], [2.55, 9.524, 4.904], [1.316, 5.4, 1.059]]}}, "run_times": ["melt and quench on the learned potential PET-MAD-S 1.6 (with VASP's single points, to correct its pressure), 6 runs (98 to 103 atoms): 10,493 to 18,456 s each on 4 vCPUs (AMD EPYC).", "r²SCAN+rVV10 relaxation in VASP, 6 runs (98 to 103 atoms): 1,356 to 7,439 s each on 16 vCPUs (AMD EPYC, Intel Xeon).", "r²SCAN response to a field in VASP, 4 runs (98 to 103 atoms): 3,000 to 4,739 s each on 16 vCPUs (AMD EPYC).", "r²SCAN+rVV10 force constants in VASP, 4 runs (98 to 103 atoms): 895 to 1,700 s each on 16 vCPUs (AMD EPYC, Intel Xeon).", "r²SCAN+rVV10 elastic constants in VASP, 6 runs (98 to 103 atoms): 1,211 to 3,251 s each on 16 vCPUs (AMD EPYC, Intel Xeon).", "HSE06 levels in VASP, 4 runs (98 to 103 atoms): 360 to 613 s each on 16 vCPUs (AMD EPYC, Intel Xeon).", "r²SCAN optical spectrum in VASP, 4 runs (98 to 103 atoms): 762 to 1,132 s each on 16 vCPUs (AMD EPYC, Intel Xeon)."]}